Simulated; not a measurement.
{"formula": "Ru4H3BC12O12", "space_group": "Cm", "property": "spin–orbit splittings at the band edges", "method": {"name": "r²SCAN with spin–orbit coupling", "program": "dft", "known_error": "In our tests on 11 semiconductors with no atom heavier than tellurium, r²SCAN's split-off energies were typically 5% under the measured ones (in Carrier and Wei, arXiv:cond-mat/0403409), while its gaps are usually too narrow, and its spin splittings have had only one test against measurement (Sakano et al., arXiv:1205.3005)."}, "notes": ["The bands, and so the gap, were made self-consistent with spin–orbit coupling, with no atom moved.", "Coordinates of k are in the reciprocal axes of the conventional cell.", "The remaining notes are on the crystal's structure and ground state.", "In a crystal of molecules, the gap in r²SCAN+rVV10 was typically 35 to 45% narrower than by G₀W₀ in our tests."], "values": {"r²SCAN_gap_without_the_coupling_eV": 2.86, "r²SCAN_gap_with_the_coupling_eV": 2.83, "valence_top_at": "near k = (0, 1, 0.08)", "conduction_bottom_at": "near k = (0.33, 0, −0.33)", "valence_spin_splitting_meV": 5, "valence_spin_splitting_coefficient_α_eV_Å": "under 0.05", "conduction_spin_splitting_meV": 0}, "structure": {"cell": {"a": 10.231, "b": 15.39, "c": 6.317, "beta": 112.22}, "sites": [["Ru", "2a", 0, 0, 0], ["Ru", "2a", 0.4412, 0, 0.2861], ["Ru", "4b", 0.2176, 0.0949, 0.3391], ["H", "2a", 0.1226, 0, 0.8659], ["H", "2a", 0.2107, 0, 0.5108], ["H", "2a", 0.3248, 0, 0.9979], ["B", "2a", 0.2211, 0, 0.0829], ["C", "2a", 0.5404, 0, 0.6062], ["C", "2a", 0.8981, 0, 0.1952], ["C", "4b", 0.0509, 0.4062, 0.2439], ["C", "4b", 0.0661, 0.1515, 0.3908], ["C", "4b", 0.2288, 0.178, 0.127], ["C", "4b", 0.3626, 0.145, 0.6], ["C", "4b", 0.388, 0.4085, 0.8159], ["O", "2a", 0.6011, 0, 0.8005], ["O", "2a", 0.8378, 0, 0.3154], ["O", "4b", 0.1174, 0.3493, 0.2254], ["O", "4b", 0.2368, 0.2236, -0.0105], ["O", "4b", 0.3157, 0.3554, 0.7069], ["O", "4b", 0.4471, 0.1781, 0.7528], ["O", "4b", 0.4788, 0.309, 0.4174]], "relaxed_in": "r²SCAN+rVV10", "starting_structure": "a measured one from the Crystallography Open Database"}, "ground_state": {"method": "r²SCAN+rVV10", "program": "dft", "energy_above_hull_meV_per_atom": 326, "magnetic_order": "none"}, "notes_on_the_results": {"notes": ["Without the coupling, neither edge is a threefold level that lies clear of the other bands, so no split-off energy is given.", "Spins at the valence edge: the band's two branches lie 4.8 meV apart. The edge lies 0.090 Å⁻¹ from the zone-boundary point k = (0, 1, 0), where time reversal makes them meet, and under 1 meV higher than the band there. Near that point they have no splitting that is linear in k, or one with a coefficient under 0.05 eV Å. The fit gives about 0.031, which is too small to be resolved here.", "Spins at the conduction edge: the band's two branches lie within 1 meV of each other. The edge is a valley away from the k-points at which time reversal makes them meet, so it has no linear coefficient.", "The remaining notes are on the crystal's structure and ground state.", "Its volume ends 6% smaller than in the measured structure from which it began. The calculation leaves out thermal and zero-point expansion."]}, "run_times": {"this_property": ["r²SCAN single point (32 atoms, 24 k-points): 38 s on 4 vCPUs (Intel Xeon).", "r²SCAN single point (32 atoms, 96 k-points): 29 s on 16 vCPUs (Intel Xeon).", "r²SCAN single point with band energies, 2 runs (32 atoms, 24 k-points): 12 s (bands at 49 k-points) and 31 s (bands at 45 k-points) on 16 vCPUs.", "r²SCAN+SOC single point with band energies (32 atoms, 24 k-points, with a search for the band edges over many further k-points): 3.1 min on 16 vCPUs (Intel Xeon).", "Together these used 72 vCPU-minutes."]}}